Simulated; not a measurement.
{"formula": "Cu3Mn3O8", "space_group": "P4_32_12", "property": "electric field gradients and quadrupole couplings", "method": {"name": "r²SCAN+U (U = 3 eV on Cu and 1.7 eV on Mn)", "program": "dft", "known_error": "In our tests on 74 crystals, none a known magnet or with a U, 83 quadrupole couplings lay typically 10% from the measured ones, but small ones can be far off, and in four salts with nearly degenerate d orbitals Fe's Mössbauer splittings were mostly 1.6 to 3 times too large."}, "notes": ["The gradients are for atoms at rest. Vzz is the tensor's principal value of largest size. A coupling is the size of eQVzz/h, for the isotope's tabulated quadrupole moment Q (Stone, IAEA, INDC(NDS)-0833, 2021). A site's number counts its element's sites in the structure's order.", "The gradients are those of the magnetic state, whose order, uneven filling of the orbitals or slight distortion can give a site a gradient or an asymmetry that the structure's symmetry forbids. Where it makes a site's atoms differ, the largest is given. An NQR line leaves out the hyperfine field of that order, which would split it.", "The remaining notes are on the crystal's structure and ground state.", "In our tests on ten oxides and oxychlorides of divalent Cu, the gap in r²SCAN with a U missed measured ones by 0.4 eV on average, and was from 1.0 too narrow to 0.4 too wide.", "r²SCAN+U can choose the wrong magnetic order, or give one to a crystal that really has none.", "Where Cu is beyond divalent, the gap and the moments can be false: r²SCAN with a U gave both to LaCuO₃, whose films are paramagnetic metals (Wang et al., arXiv:2504.07369, 2025).", "With a U, an order of the d orbitals can distort a crystal far more than it really does."], "caution": "Some of these results are doubtful; see the notes after them.", "structure": {"cell": {"a": 8.384, "c": 8.138}, "sites": [["Cu", "4a", 0.1202, 0.1202, 0], ["Cu", "8b", 0.0046, 0.7583, 0.8636], ["Mn", "4a", 0.6333, 0.6333, 0], ["Mn", "8b", 0.1179, 0.3741, 0.7474], ["O", "8b", 0.0953, 0.143, 0.7591], ["O", "8b", 0.1, 0.3781, 0.9773], ["O", "8b", 0.1165, 0.6359, 0.2587], ["O", "8b", 0.1321, 0.8436, 0.4849]], "relaxed_in": "r²SCAN+U (U = 3 eV on Cu and 1.7 eV on Mn)", "starting_structure": "a calculated one from the Materials Project"}, "values": {"sites": {"Cu1": {"Vzz_1e21_V_per_m2": 21.8, "asymmetry": 0.14, "Vzz_axis": "along c (towards a neighbouring O)", "isotope": "63Cu", "quadrupole_coupling_size_MHz": 116, "highest_NQR_line_MHz": 58.3}, "Cu2": {"Vzz_1e21_V_per_m2": 2.45, "asymmetry": 0.16, "Vzz_axis": "towards a neighbouring O", "isotope": "63Cu", "quadrupole_coupling_size_MHz": 13.0, "highest_NQR_line_MHz": 6.55}, "Mn1": {"Vzz_1e21_V_per_m2": -1.79, "asymmetry": 0.55, "isotope": "55Mn", "quadrupole_coupling_size_MHz": 14.3, "highest_NQR_line_MHz": 4.07}, "Mn2": {"Vzz_1e21_V_per_m2": -1.48, "asymmetry": 0.92, "isotope": "55Mn", "quadrupole_coupling_size_MHz": 11.8, "highest_NQR_line_MHz": 3.17}, "O1": {"Vzz_1e21_V_per_m2": -2.34, "asymmetry": 0.46, "isotope": "17O", "quadrupole_coupling_size_MHz": 1.45, "highest_NQR_line_MHz": 0.419}, "O2": {"Vzz_1e21_V_per_m2": -6.07, "asymmetry": 0.15, "isotope": "17O", "quadrupole_coupling_size_MHz": 3.76, "highest_NQR_line_MHz": 1.12}, "O3": {"Vzz_1e21_V_per_m2": -0.53, "asymmetry": 0.88, "isotope": "17O", "quadrupole_coupling_size_MHz": 0.331, "highest_NQR_line_MHz": 0.089}, "O4": {"Vzz_1e21_V_per_m2": -5.98, "asymmetry": 0.23, "isotope": "17O", "quadrupole_coupling_size_MHz": 3.7, "highest_NQR_line_MHz": 1.1}}}, "ground_state": {"method": "r²SCAN+U", "program": "dft", "energy_above_hull_meV_per_atom": 9, "magnetic_order": "ferrimagnetic"}, "notes_on_the_results": {"notes": ["By Löwdin's projections, Cu1's d orbitals hold 9.32 electrons, and dxy + dx²−y² − (dxz + dyz)/2 − dz² is +0.62, with z along the axis of Vzz; Cu2's d orbitals hold 9.70 electrons, and dxy + dx²−y² − (dxz + dyz)/2 − dz² is −0.01, with z along the axis of Vzz. These counts move charge from anions to cations, so they compare only between sites with like neighbours, and to about 0.03 electron. A positive imbalance makes Vzz more positive, but uneven p orbitals, which aren't counted, often outweigh it.", "Where the asymmetry is near 1, Vzz's sign and axis say little.", "The remaining notes are on the crystal's structure and ground state.", "The crystal's relaxation began in space group P4_332 with 56 atoms in the primitive cell, and didn't keep that symmetry.", "The electrons with a U may settle in several states, and this is the lowest that a search found in this cell."]}, "run_times": {"this_property": ["r²SCAN+U single point with electric field gradients (56 atoms, 5×5×5 k-mesh, spin-polarised): 4.1 min on 16 vCPUs (AMD EPYC).", "r²SCAN+U single point (56 atoms, 5×5×5 k-mesh, spin-polarised): 4.9 min on 16 vCPUs (AMD EPYC).", "Together these used 2.4 vCPU-hours."]}}